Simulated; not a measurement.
{"formula": "CaSe", "space_group": "Fm-3m", "property": "the elastic constants, and the bulk, shear and Young's moduli", "method": {"name": "small strains, starting from the crystal as relaxed in r²SCAN", "program": "our DFT code", "run_in": "r²SCAN", "as_run": ["Our DFT code strained the relaxed crystal, in r²SCAN."], "in_general": "The cell is strained slightly along each independent direction, its atoms are relaxed, and the elastic constants are read from the stresses, in the ground state's own method and magnetic order. The moduli are Hill's means for a dense polycrystal at 0 K. They say how a perfect crystal gives at first, and nothing of when it yields or breaks. Our DFT code, VASP or ABINIT gives the forces and stresses, and our own scripts fit the constants to them. Outside our DFT code they also relax the atoms, and they correct VASP's stress for its cutoff."}, "notes": ["Our DFT code strained the relaxed crystal, in r²SCAN."], "structure": {"cell": {"a": 5.935}, "sites": [["Ca", "4a", 0, 0, 0], ["Se", "4b", 0.5, 0.5, 0.5]], "relaxed_in": "r²SCAN", "starting_structure": "a measured one from the Crystallography Open Database"}, "values": {"bulk_modulus_in_GPa": 52, "shear_modulus_in_GPa": 36, "Young's_modulus_in_GPa": 88}, "notes_on_the_results": {"notes": ["Elastic constants in GPa (atoms relaxed under strains of about 1%): C₁₁ = 116, C₁₂ = 19.9, C₄₄ = 29.8.", "A polycrystal, by Hill's mean: bulk modulus 52.0 GPa, shear modulus 36.2 GPa, Young's modulus 88.1 GPa, Poisson's ratio 0.22."]}, "run_times": {"this_calculation": ["Our DFT code, r²SCAN relaxation in a fixed cell for the elastic constants, 2 runs (2 atoms, 7×7×7 k-mesh, 1 step): 3 s each on 4 vCPUs (Intel Xeon)."]}}